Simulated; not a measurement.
{"formula": "SrIrO3", "space_group": "R-3c", "property": "plasma frequency and Fermi velocity", "method": {"name": "r²SCAN", "program": "The DFT code and BoltzTraP2 26.3.1", "known_error": "In our tests on 28 metals, its plasma frequencies missed the measured ones by 13% in the median and were mostly too high, most of all in the magnets Fe and FeSn, at 1.7 and 2.6 times the measured."}, "notes": ["BoltzTraP2 interpolated the bands from 1161 irreducible k-points. The sums over the Fermi surface are at 300 K, without spin–orbit coupling. The plasma frequency is Drude's, unscreened. All electrons are taken to have one mean free path λ, which isn't calculated. Correlations that make electrons heavier are left out.", "These are the figures of the magnetic order that is given, and can change much with that order.", "The remaining notes are on the crystal's structure and ground state.", "Without a U, r²SCAN can turn an insulating oxide or halide with moments into a metal.", "The magnetic orders were compared without spin–orbit coupling, which is strong on Ir, and can change which is lowest.", "r²SCAN can give a metal moments that are too large, or that the real one lacks, and can choose the wrong order."], "structure": {"cell": {"a": 5.671, "c": 13.229}, "sites": [["Sr", "6a", 0, 0, 0.25], ["Ir", "6b", 0, 0, 0], ["O", "18e", 0.4273, 0, 0.25]], "relaxed_in": "r²SCAN", "starting_structure": "a calculated one from the Alexandria database"}, "values": {"plasma_frequency_eV": 2.23, "rms_fermi_velocity_1e5_m_per_s": 2.48, "resistivity_times_mean_free_path_1e-16_ohm_m2": 26.4, "lowest_plasma_frequency_eV": 2.1, "highest_plasma_frequency_eV": 2.29, "resistivity_times_mean_free_path_along_best_axis_1e-16_ohm_m2": 25.2, "resistivity_times_mean_free_path_along_worst_axis_1e-16_ohm_m2": 29.2, "spin_polarisation_of_current_percent": -98}, "ground_state": {"method": "r²SCAN", "program": "dft", "energy_above_hull_meV_per_atom": 57, "magnetic_order": "ferromagnetic"}, "notes_on_the_results": {"notes": ["The plasma frequency is 2.29 eV in the ab plane and 2.10 along c, with a root mean square of 2.23.", "The resistivity times λ is 25.2 × 10⁻¹⁶ Ω m² in the ab plane and 29.2 along c, with a harmonic mean of 26.4.", "The mean plasma frequency is 0.20 eV for the majority spin and 2.22 eV for the minority spin, which add in squares. In these sums the two spins have 0.01 and 0.37 states per eV and atom, with root-mean-square velocities of 1.17 and 2.51 × 10⁵ m/s. With one relaxation time, the current's spin polarisation is 98%, in favour of the minority spin.", "The remaining notes are on the crystal's structure and ground state.", "The crystal's relaxation began in space group I4/mcm with 10 atoms in the primitive cell, and didn't keep that symmetry.", "The crystal lies 57 meV per atom above another structure of this formula, one built by analogy with a form of CaIrO₃, in space group Cmcm.", "Another structure of this formula, one from the Materials Project in space group C2/c, lies 21 meV per atom below the crystal.", "Spin–orbit coupling takes the ground state's largest spin moment from 0.47 to 0.24 μB."]}, "run_times": {"this_property": ["r²SCAN single point with band energies, 6 runs (10 atoms, 9×9×9 k-mesh, spin-polarised): from 18 s (bands at 581 k-points) to 52 s (bands at 476 k-points) on 16 vCPUs, summing to 3.1 min.", "BoltzTraP2, band interpolation and Boltzmann transport, 3 runs (10 atoms): from 6 s (8 bands, 165 irreducible k-points) to 10 s (9 bands, 1,161 irreducible k-points) on 4 vCPUs (AMD EPYC), summing to 22 s.", "Together these used 51 vCPU-minutes."]}}